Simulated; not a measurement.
{"material": "amorphous SiO₂/largely crystalline HfO₂ with an oxide layer of 50% Ce and 50% Gd", "family": "dipole layers between amorphous silica and largely crystalline hafnia", "design": {"dopant": "Ce", "codopant": "Gd", "share": 50}, "added_cations_1e14_per_cm2": {"Ce": 3.63, "Gd": 3.63}, "method": "Learned potentials made this structure. NEP89 quenched the two films, and PET-MAD relaxed them, and then, with every mass set to 25 u, melted the middle of the stack at 5000 K, held it at 3200 K for 4.5 ps, cooled it to 1400 K in 9 ps and then to 100 K, and relaxed it. r²SCAN in VASP at 420 eV (PAW, Γ point, dipole correction) then relaxed it for up to 12 steps, towards 0.12 eV/Å. Atoms tagged 0 stayed where the potentials put them, and those tagged 2 moved as one body. A threshold shift is the vacuum step of a blank, which is the same stack with a layer of HfO₂, less this stack's. The learned potential is poor for open 4f shells, so it melted Y in place of Gd, and only the DFT relaxation tells the two apart. There Gd is trivalent, with its 4f electrons held in the core, so their levels are left out of the gap. Our DFT code has no PAW file of Eu, Gd or Yb with 4f in the core, so VASP calculated these cells. The undoped ones are our DFT code's.", "check_against_measurements": "This method missed its check: for six elements, differences between mean shifts were 0.32 V off, where 0.25 was allowed and predicting no change gives 0.44. That supports a large change's direction, and not its size. The other quantities are unchecked. No measured shift was compared for Ce. Measured with Gd alone, in other stacks: about −0.35 V from a cap of unknown dose, though +0.11 V without the gate's silicon overlayer (Caraveo-Frescas et al., Applied Physics Letters, 2012).", "limits": "There is no silicon channel, gate metal or fixed charge, and the layer was put at the interface by hand. The potentials have no explicit long-range electrostatics. PET-MAD's energies favour large dipoles more than r²SCAN's do, so it probably exaggerates differences between layers. The slab's free faces can set its gap. The melt's height is fixed by an assumed volume for each oxide, which the added thickness mostly repeats.", "note": "This is one small glass. Its step scatters from glass to glass by 0.6 to 1.2 V, depending on the layer, so only the mean of many is a prediction. A state's shares are of its weight inside VASP's PAW spheres, and another division would give other shares.", "zero_of_the_shifts": "The blank only adds HfO₂ to HfO₂, which should shift nothing, yet its vacuum step lies 0.26 ± 0.05 V from that of the stack with no layer, for an unknown cause. So the zero of these shifts is unsure by about that much, and those from the blank were mostly more negative than the measured ones.", "threshold_shift_of_all_cells_V": {"mean": -0.372, "standard_error": 0.061, "cells": 125, "mean_from_the_stack_with_no_layer": -0.116}, "r2SCAN": {"vacuum_step_hafnia_less_silica_eV": -0.299, "slab_gap_eV": 1.496, "highest_filled_state_shares": {"O": 0.95, "Si": 0.0, "Hf": 0.05, "Ce": 0.0, "Gd": 0.0}, "lowest_empty_state_shares": {"O": 0.01, "Si": 0.0, "Hf": 0.0, "Ce": 0.99, "Gd": 0.0}, "threshold_shift_V": -0.756, "largest_force_left_eV_per_angstrom": 0.727, "dopants": {"Ce": {"effective_coordination_number": 4.3, "oxygen_bond_angstrom": 2.176, "share_of_its_oxygens_on_Si": 0.12, "share_of_its_oxygens_on_Hf": 0.69}, "Gd": {"effective_coordination_number": 6.05, "oxygen_bond_angstrom": 2.312, "share_of_its_oxygens_on_Si": 0.17, "share_of_its_oxygens_on_Hf": 0.72}}, "Si_O_Si_bridges": 46, "oxygens_on_one_Si": 4, "O_O_bonds": 0}, "structure_from_the_learned_potentials": {"cell_angstrom": [10.5, 10.5, 29.0], "elements": "O Si O O O Si Si Si Si O O Si O O Si O O Si O O O Si O O O O O Si Si Si O O O O O Si O Si O Si O O O Si Si O O O Si Si O O Si O Si O O O O O O Si O O Si O O O O O O Si Hf O O Hf O Hf O Hf O O Hf O Hf O O O O O Hf Hf Hf O O Hf O O O Hf O Hf O Hf O O O O Hf Hf Hf Hf O Hf O O O Hf O O O O O Hf O Hf O O O O Hf O O O O Hf O O O O O Hf O O O O Ce Ce O O O O O O O O O Gd Ce O Ce Gd O O Gd Gd", "tags": "0001011010000111101011011110001101000101110000011001111010000110010101112222112111222211111122212211222211112211122221122121221111122111212222111111111111111111111111", "positions_angstrom": [[9.705, 2.914, 5.184], [5.353, 4.503, 6.595], [2.316, 9.972, 5.709], [6.193, 3.529, 10.438], [0.91, 6.389, 7.525], [9.167, 6.188, 12.267], [5.06, 0.303, 12.732], [0.956, 6.766, 5.926], [2.87, 7.381, 11.178], [6.154, 0.969, 7.79], [7.594, 1.298, 5.622], [10.492, 2.656, 8.334], [0.578, 3.699, 7.239], [7.011, 8.494, 10.067], [4.903, 2.628, 10.8], [1.821, 7.335, 9.935], [2.13, 10.162, 10.175], [9.18, 1.547, 5.961], [5.172, 10.108, 9.98], [6.654, 5.392, 6.216], [1.13, 3.854, 11.692], [2.188, 10.048, 11.806], [1.204, 1.643, 8.712], [0.879, 0.179, 12.449], [4.408, 7.717, 10.765], [5.496, 1.731, 12.028], [9.108, 4.569, 11.914], [7.882, 5.614, 7.221], [3.874, 9.891, 6.246], [2.011, 6.292, 8.71], [0.154, 6.574, 12.779], [6.447, 6.089, 9.952], [5.508, 2.968, 6.078], [2.799, 5.892, 11.852], [10.183, 0.298, 5.611], [0.75, 9.684, 6.174], [4.953, 0.424, 5.543], [7.685, 7.108, 9.615], [9.308, 1.839, 7.559], [2.45, 4.507, 11.039], [10.079, 0.028, 10.184], [3.683, 3.526, 11.328], [0.666, 5.363, 5.102], [6.073, 1.426, 6.225], [3.725, 6.947, 6.408], [9.153, 5.271, 6.376], [5.13, 4.514, 8.216], [2.216, 4.852, 9.458], [10.087, 3.485, 11.264], [10.303, 4.247, 5.918], [4.221, 5.457, 5.95], [9.988, 3.435, 9.647], [0.904, 0.086, 9.184], [8.822, 10.372, 12.81], [6.326, 4.631, 9.302], [3.804, 10.355, 7.81], [9.673, 2.062, 11.846], [2.442, 7.147, 5.472], [4.506, 8.368, 6.171], [0.769, 9.697, 7.808], [0.193, 8.203, 5.708], [5.608, 8.808, 10.785], [5.759, 9.4, 12.288], [7.91, 7.113, 7.872], [4.909, 0.551, 8.759], [2.358, 8.483, 12.222], [7.689, 4.542, 8.442], [4.364, 1.888, 9.485], [3.37, 6.848, 8.004], [3.475, 0.281, 12.411], [8.854, 6.838, 10.728], [9.901, 0.449, 11.794], [0.936, 6.594, 23.459], [0.928, 2.592, 21.891], [0.936, 5.117, 22.075], [4.434, 1.34, 23.472], [7.927, 0.882, 18.233], [2.649, 10.236, 18.514], [2.686, 5.444, 23.891], [0.91, 2.347, 19.769], [5.384, 0.512, 14.274], [6.225, 1.235, 20.04], [6.184, 4.003, 22.365], [6.186, 0.192, 23.898], [0.933, 1.337, 23.471], [7.932, 10.371, 22.077], [6.06, 4.652, 16.006], [2.596, 3.752, 20.202], [2.718, 8.951, 20.195], [0.929, 8.969, 18.3], [7.924, 7.621, 19.881], [4.432, 2.309, 19.784], [7.935, 6.593, 23.462], [4.431, 7.841, 21.884], [0.934, 10.372, 22.07], [9.758, 4.982, 18.399], [2.683, 2.634, 23.846], [7.93, 2.594, 21.886], [2.62, 1.204, 19.969], [9.687, 10.216, 18.355], [6.187, 7.883, 23.839], [7.934, 1.342, 23.47], [4.435, 10.368, 22.082], [2.684, 4.002, 22.37], [9.75, 3.772, 20.196], [0.916, 1.001, 18.046], [3.488, 2.323, 15.202], [7.5, 2.764, 14.634], [6.184, 9.255, 22.367], [9.683, 9.258, 22.356], [6.198, 10.296, 18.562], [2.67, 4.968, 18.42], [2.637, 4.87, 16.294], [4.435, 6.588, 23.466], [2.678, 7.886, 23.836], [9.677, 2.638, 23.848], [7.93, 7.843, 21.877], [0.948, 7.58, 19.718], [2.753, 6.452, 19.901], [9.685, 5.448, 23.889], [4.434, 5.117, 22.076], [3.045, 7.352, 15.085], [9.685, 7.889, 23.826], [4.446, 7.552, 19.658], [4.431, 2.59, 21.886], [2.683, 9.254, 22.362], [0.907, 3.616, 18.115], [9.527, 6.421, 19.799], [8.478, 6.08, 17.061], [6.132, 8.995, 20.211], [4.419, 5.944, 15.756], [9.686, 0.194, 23.887], [6.185, 5.442, 23.89], [9.67, 8.981, 20.192], [7.924, 8.774, 18.284], [7.98, 2.332, 19.744], [2.68, 0.192, 23.89], [6.283, 6.507, 19.629], [7.934, 5.121, 22.074], [0.937, 7.843, 21.873], [6.181, 2.634, 23.84], [9.682, 4.005, 22.37], [6.206, 3.701, 20.211], [4.341, 6.178, 17.895], [2.752, 10.384, 16.427], [4.349, 8.868, 18.129], [5.3, 3.002, 14.516], [4.396, 9.316, 15.741], [0.045, 1.87, 15.107], [8.159, 6.33, 13.542], [8.138, 3.66, 18.174], [9.241, 9.857, 16.292], [6.323, 9.905, 16.508], [9.724, 1.191, 19.924], [4.287, 3.581, 18.254], [5.733, 7.511, 15.61], [4.245, 4.808, 14.1], [8.688, 0.867, 14.765], [1.653, 2.274, 16.16], [0.941, 6.166, 18.201], [1.526, 5.886, 14.387], [8.278, 4.799, 15.14], [4.47, 0.858, 18.303], [0.012, 4.853, 15.207], [6.186, 4.774, 18.27], [7.796, 8.176, 16.22]]}, "structure_after_r2SCAN": {"cell_angstrom": [10.5, 10.5, 29.0], "elements": "O Si O O O Si Si Si Si O O Si O O Si O O Si O O O Si O O O O O Si Si Si O O O O O Si O Si O Si O O O Si Si O O O Si Si O O Si O Si O O O O O O Si O O Si O O O O O O Si Hf O O Hf O Hf O Hf O O Hf O Hf O O O O O Hf Hf Hf O O Hf O O O Hf O Hf O Hf O O O O Hf Hf Hf Hf O Hf O O O Hf O O O O O Hf O Hf O O O O Hf O O O O Hf O O O O O Hf O O O O Ce Ce O O O O O O O O O Gd Ce O Ce Gd O O Gd Gd", "tags": "0001011010000111101011011110001101000101110000011001111010000110010101112222112111222211111122212211222211112211122221122121221111122111212222111111111111111111111111", "positions_angstrom": [[9.705, 2.914, 5.184], [5.353, 4.503, 6.595], [2.316, 9.972, 5.709], [6.183, 3.574, 10.426], [0.91, 6.389, 7.525], [9.309, 6.188, 12.212], [4.958, 0.394, 12.56], [0.956, 6.766, 5.926], [2.861, 7.376, 11.159], [6.154, 0.969, 7.79], [7.594, 1.298, 5.622], [10.492, 2.656, 8.334], [0.578, 3.699, 7.239], [7.061, 8.485, 10.151], [4.882, 2.68, 10.714], [1.807, 7.347, 9.919], [2.078, 10.13, 10.142], [9.18, 1.547, 5.961], [5.204, 10.073, 9.943], [6.654, 5.392, 6.216], [1.104, 3.816, 11.651], [2.111, 10.038, 11.763], [1.204, 1.643, 8.712], [0.774, 0.13, 12.406], [4.401, 7.698, 10.729], [5.496, 1.713, 11.838], [9.135, 4.52, 12.026], [7.882, 5.614, 7.221], [3.874, 9.891, 6.246], [2.011, 6.292, 8.71], [0.325, 6.523, 12.643], [6.454, 6.124, 9.928], [5.508, 2.968, 6.078], [2.796, 5.879, 11.8], [10.183, 0.298, 5.611], [0.75, 9.684, 6.174], [4.953, 0.424, 5.543], [7.718, 7.114, 9.614], [9.308, 1.839, 7.559], [2.415, 4.496, 11.011], [10.021, 0.017, 10.108], [3.63, 3.5, 11.24], [0.666, 5.363, 5.102], [6.073, 1.426, 6.225], [3.725, 6.947, 6.408], [9.153, 5.271, 6.376], [5.13, 4.514, 8.216], [2.172, 4.846, 9.433], [10.063, 3.437, 11.252], [10.303, 4.247, 5.918], [4.221, 5.457, 5.95], [9.955, 3.446, 9.633], [0.87, 0.087, 9.164], [8.672, 10.236, 12.622], [6.327, 4.665, 9.294], [3.804, 10.355, 7.81], [9.626, 2.009, 11.784], [2.442, 7.147, 5.472], [4.506, 8.368, 6.171], [0.769, 9.697, 7.808], [0.193, 8.203, 5.708], [5.605, 8.777, 10.779], [5.634, 9.434, 12.277], [7.91, 7.113, 7.872], [4.909, 0.551, 8.759], [2.362, 8.497, 12.194], [7.689, 4.542, 8.442], [4.356, 1.897, 9.421], [3.37, 6.848, 8.004], [3.376, 0.351, 12.289], [8.917, 6.753, 10.67], [9.788, 0.389, 11.72], [1.364, 6.438, 22.623], [1.355, 2.436, 21.055], [1.364, 4.961, 21.239], [4.862, 1.184, 22.635], [8.344, 0.782, 17.314], [3.019, 10.129, 17.746], [3.113, 5.287, 23.055], [1.292, 2.186, 18.984], [5.255, 0.654, 14.092], [6.675, 1.091, 19.163], [6.611, 3.847, 21.529], [6.614, 0.036, 23.062], [1.36, 1.181, 22.635], [8.36, 10.214, 21.241], [6.407, 4.712, 15.426], [3.074, 3.597, 19.402], [3.148, 8.825, 19.384], [1.344, 8.822, 17.538], [8.396, 7.427, 19.043], [4.872, 2.156, 18.939], [8.362, 6.437, 22.626], [4.858, 7.685, 21.048], [1.362, 10.216, 21.234], [10.232, 4.84, 17.534], [3.11, 2.478, 23.01], [8.357, 2.437, 21.05], [3.039, 1.095, 19.129], [10.054, 9.999, 17.591], [6.614, 7.727, 23.003], [8.361, 1.186, 22.634], [4.863, 10.212, 21.246], [3.112, 3.845, 21.534], [10.168, 3.616, 19.338], [1.231, 0.829, 17.322], [2.844, 2.455, 14.241], [7.131, 2.58, 14.192], [6.611, 9.099, 21.531], [10.111, 9.102, 21.52], [6.633, 10.137, 17.772], [3.121, 4.815, 17.736], [3.128, 4.852, 15.632], [4.862, 6.432, 22.63], [3.105, 7.73, 23.0], [10.104, 2.481, 23.011], [8.357, 7.687, 21.04], [1.376, 7.419, 18.931], [3.155, 6.315, 19.161], [10.113, 5.292, 23.053], [4.861, 4.961, 21.24], [3.331, 7.313, 14.637], [10.112, 7.732, 22.99], [4.856, 7.455, 18.922], [4.858, 2.433, 21.05], [3.11, 9.098, 21.526], [1.41, 3.44, 17.358], [10.035, 6.272, 18.991], [8.653, 6.016, 16.668], [6.528, 8.883, 19.399], [4.868, 5.999, 15.115], [10.113, 0.037, 23.051], [6.612, 5.286, 23.054], [10.081, 8.809, 19.385], [8.288, 8.692, 17.537], [8.418, 2.193, 18.891], [3.107, 0.035, 23.054], [6.67, 6.413, 19.046], [8.361, 4.964, 21.238], [1.364, 7.686, 21.037], [6.609, 2.478, 23.004], [10.11, 3.849, 21.534], [6.638, 3.51, 19.408], [4.771, 6.098, 17.227], [2.986, 10.289, 15.689], [4.755, 8.761, 17.346], [5.087, 2.958, 14.53], [4.656, 9.214, 15.1], [-0.671, 2.252, 14.748], [8.407, 6.435, 13.541], [8.604, 3.5, 17.272], [9.721, 9.634, 15.588], [6.796, 9.818, 15.704], [10.082, 1.037, 19.136], [4.735, 3.424, 17.379], [6.067, 7.508, 14.823], [4.636, 4.76, 13.559], [8.243, 0.691, 14.638], [1.308, 2.003, 15.358], [1.431, 6.041, 17.366], [1.691, 5.91, 14.384], [8.523, 4.232, 14.737], [4.89, 0.704, 17.46], [0.205, 4.769, 15.337], [6.671, 4.759, 17.611], [8.201, 7.877, 15.377]]}, "run_times": ["melt and quench of 2 cells with the learned potential PET-MAD, 64 runs (166 atoms): 2,301 to 6,951 s each on 4 vCPUs (AMD EPYC, Intel Xeon).", "r²SCAN relaxation in VASP, 128 runs (166 atoms): 1,410 to 22,341 s each on 16 vCPUs (AMD EPYC, Intel Xeon).", "HSE06 single point in VASP, 4 runs (166 atoms): 1,555 to 2,785 s each on 16 vCPUs (AMD EPYC, Intel Xeon)."]}